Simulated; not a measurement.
{"series": "Pd in conducting carbides, on a metal's site", "what_changes": "the host", "about": "These values are gathered from the members' own records, and the series may have further members that aren't given here. A pair of members is compared in the methods that have both. The methods disagree on it if two put it in opposite orders, each by more than any stated margin, and it's otherwise too close to tell if one is within that margin. Signs are counted likewise. A percentage is null where the mean size is within the margin. Agreement between methods doesn't show that they're right.", "quantities": [{"quantity": "the solution energy from the guest's element, with the replaced atom going to its own pure element, in eV", "methods_and_checks": ["Calculated in the DFT code at 0 K, at r²SCAN's structures, which began from a learned potential's search. The other methods are single points. These solution energies haven't been checked against measurements."], "members": [{"member": "TiC (Ti site)", "r²SCAN": 5.17, "PBEsol": 4.93, "RPBE": 4.87, "optB86b-vdW": 4.99}, {"member": "Ti₂AlC (Al site)", "r²SCAN": 0.56, "PBEsol": 0.51, "RPBE": 0.44, "optB86b-vdW": 0.5}, {"member": "Ti₂AlC (Ti site)", "r²SCAN": 2.29, "PBEsol": 2.11, "RPBE": 2.11, "optB86b-vdW": 2.12}, {"member": "Ti₃SiC₂ (Ti site)", "r²SCAN": 3.06, "PBEsol": 2.95, "RPBE": 2.85, "optB86b-vdW": 2.96}, {"member": "V₂AlC (Al site)", "r²SCAN": 0.29, "PBEsol": 0.14, "RPBE": 0.12, "optB86b-vdW": 0.19}, {"member": "V₂AlC (V site)", "r²SCAN": 1.95, "PBEsol": 1.98, "RPBE": 1.89, "optB86b-vdW": 1.93}, {"member": "ZrC (Zr site)", "r²SCAN": 5.56, "PBEsol": 5.38, "RPBE": 5.23, "optB86b-vdW": 5.36}, {"member": "NbC (Nb site)", "note": "Its own record lists a doubt.", "r²SCAN": 4.62, "PBEsol": 4.63, "RPBE": 4.47, "optB86b-vdW": 4.57}, {"member": "Mo₂C (Mo site)", "r²SCAN": 1.5, "PBEsol": 1.56, "RPBE": 1.51, "optB86b-vdW": 1.53}, {"member": "hexagonal MoC (Mo site)", "r²SCAN": 3.3, "optB86b-vdW": 3.17}, {"member": "HfC (Hf site)", "r²SCAN": 5.63, "PBEsol": 5.43, "RPBE": 5.28, "optB86b-vdW": 5.41}, {"member": "TaC (Ta site)", "r²SCAN": 4.68, "PBEsol": 4.8, "RPBE": 4.57, "optB86b-vdW": 4.69}, {"member": "Ta₂AlC (Al site)", "r²SCAN": 0.27, "PBEsol": 0.17, "RPBE": 0.1, "optB86b-vdW": 0.2}, {"member": "Ta₂AlC (Ta site)", "r²SCAN": 1.85, "PBEsol": 1.97, "RPBE": 1.73, "optB86b-vdW": 1.85}, {"member": "Ta₂C (Ta site)", "r²SCAN": 2.74, "PBEsol": 2.5, "RPBE": 2.53, "optB86b-vdW": 2.5}, {"member": "WC (W site)", "r²SCAN": 3.73, "PBEsol": 3.6, "RPBE": 3.56, "optB86b-vdW": 3.63}, {"member": "W₂C (W site)", "r²SCAN": 1.08, "PBEsol": 1.19, "RPBE": 1.1, "optB86b-vdW": 1.15}]}, {"quantity": "the migration barrier of the guest and a vacancy as a pair, along the easiest direction, in eV", "methods_and_checks": ["Calculated in the DFT code at 0 K, at r²SCAN's structures, which began from a learned potential's search. The other methods are single points. In compounds, activation energies were on average 51% off the measured ones, and 9 of 10 were too high. That misses our mark for the values."], "members": [{"member": "Ti₂AlC (Al site)", "r²SCAN": 0.89, "PBEsol": 0.91, "RPBE": 0.85, "optB86b-vdW": 0.86}, {"member": "V₂AlC (Al site)", "r²SCAN": 0.92, "PBEsol": 0.92, "RPBE": 0.82, "optB86b-vdW": 0.85}, {"member": "ZrC (Zr site)", "note": "Its own record lists a doubt.", "r²SCAN": 4.51, "PBEsol": 5.1, "RPBE": 4.47, "optB86b-vdW": 4.59}, {"member": "NbC (Nb site)", "note": "Its own record lists a doubt.", "r²SCAN": 3.67, "PBEsol": 3.85, "RPBE": 3.43, "optB86b-vdW": 3.76}, {"member": "Mo₂C (Mo site)", "r²SCAN": 2.84, "PBEsol": 2.96, "RPBE": 2.79, "optB86b-vdW": 2.85}, {"member": "hexagonal MoC (Mo site)", "r²SCAN": 3.16, "PBEsol": 3.38, "RPBE": 3.15, "optB86b-vdW": 3.29}, {"member": "HfC (Hf site)", "note": "Its own record lists a doubt.", "r²SCAN": 5.64, "PBEsol": 5.85, "RPBE": 5.42, "optB86b-vdW": 5.57}, {"member": "Ta₂AlC (Al site)", "r²SCAN": 0.69, "PBEsol": 0.7, "RPBE": 0.66, "optB86b-vdW": 0.67}, {"member": "Ta₂C (Ta site)", "note": "Its own record lists a doubt.", "r²SCAN": 3.35, "PBEsol": 3.23, "RPBE": 3.27, "optB86b-vdW": 3.21}, {"member": "WC (W site)", "r²SCAN": 3.89, "PBEsol": 4.0, "RPBE": 3.8, "optB86b-vdW": 3.91}, {"member": "W₂C (W site)", "r²SCAN": 3.03, "PBEsol": 3.03, "RPBE": 3.0, "optB86b-vdW": 2.94}], "agreement": {"margin": 0.05, "all methods": {"on_each_member's_sign": {"agree": 11, "disagree": 0}, "on_each_pair's_order": {"agree": 53, "disagree": 1, "too_close_to_tell": 1}}, "PBEsol against r²SCAN": {"on_each_member's_sign": {"agree": 11, "disagree": 0}, "on_each_pair's_order": {"agree": 53, "disagree": 1, "too_close_to_tell": 1}, "mean_difference": 0.122, "mean_absolute_difference_as_percent_of_the_mean_size": 4.8, "mean_absolute_difference_in_changes_between_members_as_percent_of_their_mean_size": 11.0}, "RPBE against r²SCAN": {"on_each_member's_sign": {"agree": 11, "disagree": 0}, "on_each_pair's_order": {"agree": 54, "disagree": 0, "too_close_to_tell": 1}, "mean_difference": -0.0845, "mean_absolute_difference_as_percent_of_the_mean_size": 2.9, "mean_absolute_difference_in_changes_between_members_as_percent_of_their_mean_size": 4.5}, "optB86b-vdW against r²SCAN": {"on_each_member's_sign": {"agree": 11, "disagree": 0}, "on_each_pair's_order": {"agree": 53, "disagree": 1, "too_close_to_tell": 1}, "mean_difference": -0.00818, "mean_absolute_difference_as_percent_of_the_mean_size": 2.3, "mean_absolute_difference_in_changes_between_members_as_percent_of_their_mean_size": 5.5}}}, {"quantity": "the activation energy at a fixed concentration of vacancies, in eV", "methods_and_checks": ["Calculated in the DFT code at 0 K, at r²SCAN's structures, which began from a learned potential's search. The other methods are single points. In compounds, activation energies were on average 51% off the measured ones, and 9 of 10 were too high. That misses our mark for the values."], "members": [{"member": "Ti₂AlC (Al site)", "r²SCAN": 0.72, "PBEsol": 0.74, "RPBE": 0.68, "optB86b-vdW": 0.71}, {"member": "V₂AlC (Al site)", "r²SCAN": 1.02, "PBEsol": 1.02, "RPBE": 0.92, "optB86b-vdW": 0.95}, {"member": "ZrC (Zr site)", "note": "Its own record lists a doubt.", "r²SCAN": 2.25, "RPBE": 2.2}, {"member": "NbC (Nb site)", "note": "Its own record lists a doubt.", "r²SCAN": 3.55, "PBEsol": 3.75, "RPBE": 3.34, "optB86b-vdW": 3.67}, {"member": "Mo₂C (Mo site)", "r²SCAN": 2.38, "PBEsol": 2.52, "RPBE": 2.36, "optB86b-vdW": 2.42}, {"member": "hexagonal MoC (Mo site)", "r²SCAN": 2.38, "PBEsol": 2.67, "RPBE": 2.4, "optB86b-vdW": 2.57}, {"member": "HfC (Hf site)", "note": "Its own record lists a doubt.", "r²SCAN": 3.66, "RPBE": 3.21, "optB86b-vdW": 3.38}, {"member": "Ta₂AlC (Al site)", "r²SCAN": 0.89, "PBEsol": 0.86, "RPBE": 0.82, "optB86b-vdW": 0.83}, {"member": "Ta₂C (Ta site)", "note": "Its own record lists a doubt.", "r²SCAN": 2.37, "PBEsol": 1.95, "optB86b-vdW": 2.01}, {"member": "WC (W site)", "r²SCAN": 3.0, "PBEsol": 3.15, "RPBE": 2.93, "optB86b-vdW": 3.04}, {"member": "W₂C (W site)", "r²SCAN": 2.76, "PBEsol": 2.76, "RPBE": 2.74, "optB86b-vdW": 2.67}]}, {"quantity": "the binding energy of the lowest pair of the guest and a vacancy, positive where they attract, in eV", "methods_and_checks": ["Calculated in the DFT code at 0 K, at r²SCAN's structures, which began from a learned potential's search. The other methods are single points. In compounds, activation energies were on average 51% off the measured ones, and 9 of 10 were too high. That misses our mark for the values."], "members": [{"member": "Ti₂AlC (Al site)", "r²SCAN": 0.17, "PBEsol": 0.18, "RPBE": 0.16, "optB86b-vdW": 0.15}, {"member": "V₂AlC (Al site)", "r²SCAN": -0.11, "PBEsol": -0.1, "RPBE": -0.1, "optB86b-vdW": -0.1}, {"member": "ZrC (Zr site)", "note": "Its own record lists a doubt.", "r²SCAN": 2.26, "RPBE": 2.27}, {"member": "NbC (Nb site)", "note": "Its own record lists a doubt.", "r²SCAN": 0.11, "PBEsol": 0.1, "RPBE": 0.09, "optB86b-vdW": 0.1}, {"member": "Mo₂C (Mo site)", "r²SCAN": 0.45, "PBEsol": 0.45, "RPBE": 0.43, "optB86b-vdW": 0.43}, {"member": "hexagonal MoC (Mo site)", "r²SCAN": 0.78, "PBEsol": 0.71, "RPBE": 0.76, "optB86b-vdW": 0.72}, {"member": "HfC (Hf site)", "note": "Its own record lists a doubt.", "r²SCAN": 1.98}, {"member": "Ta₂AlC (Al site)", "r²SCAN": -0.2, "PBEsol": -0.15, "RPBE": -0.15, "optB86b-vdW": -0.17}, {"member": "Ta₂C (Ta site)", "note": "Its own record lists a doubt.", "r²SCAN": 0.99, "PBEsol": 1.28, "RPBE": 1.12, "optB86b-vdW": 1.2}, {"member": "WC (W site)", "r²SCAN": 0.89, "PBEsol": 0.85, "RPBE": 0.87, "optB86b-vdW": 0.87}, {"member": "W₂C (W site)", "r²SCAN": 0.27, "PBEsol": 0.28, "RPBE": 0.25, "optB86b-vdW": 0.27}]}]}